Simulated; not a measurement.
{"material": "amorphous SiO₂/largely crystalline HfO₂ with an oxide layer of 75% Tm and 25% In", "family": "dipole layers between amorphous silica and largely crystalline hafnia", "design": {"dopant": "Tm", "codopant": "In", "share": 25}, "added_cations_1e14_per_cm2": {"In": 1.81, "Tm": 5.44}, "method": "Learned potentials made this structure. NEP89 quenched the two films, and PET-MAD relaxed them, and then, with every mass set to 25 u, melted the middle of the stack at 5000 K, held it at 3200 K for 4.5 ps, cooled it to 1400 K in 9 ps and then to 100 K, and relaxed it. r²SCAN in our DFT code at 500 eV (PAW, Γ point, dipole correction) then relaxed it for up to 12 steps, towards 0.12 eV/Å. Atoms tagged 0 stayed where the potentials put them, and those tagged 2 moved as one body. The undoped stacks' and crystalline oxides' values were calculated beforehand in our DFT code, with the same PAW files. A threshold shift is the vacuum step of a blank, which is the same stack with a layer of HfO₂, less this stack's. The learned potential is poor for open 4f shells, so it melted Lu in place of Tm, and only the DFT relaxation tells the two apart. There Tm is trivalent, with its 4f electrons held in the core, so their levels are left out of the gap.", "check_against_measurements": "This method missed its check: for six elements, differences between mean shifts were 0.32 V off, where 0.25 was allowed and predicting no change gives 0.44. That supports a large change's direction, and not its size. The other quantities are unchecked. No measured shift was compared for In. No measured shift was compared for Tm.", "limits": "There is no silicon channel, gate metal or fixed charge, and the layer was put at the interface by hand. The potentials have no explicit long-range electrostatics. PET-MAD's energies favour large dipoles more than r²SCAN's do, so it probably exaggerates differences between layers. The slab's free faces can set its gap. The melt's height is fixed by an assumed volume for each oxide, which the added thickness mostly repeats.", "note": "This is one small glass. Its step scatters from glass to glass by 0.6 to 1.2 V, depending on the layer, so only the mean of many is a prediction. A state's shares are as our DFT code divides it among the atoms, and another division would give other shares.", "caution": "Some of these results are doubtful; see the notes after them.", "zero_of_the_shifts": "The blank only adds HfO₂ to HfO₂, which should shift nothing, yet its vacuum step lies 0.26 ± 0.05 V from that of the stack with no layer, for an unknown cause. So the zero of these shifts is unsure by about that much, and those from the blank were mostly more negative than the measured ones. This layer's mean shift is negative from the blank and positive from the stack with no layer, so the calculation doesn't show which way it moves a threshold.", "threshold_shift_of_all_cells_V": {"mean": -0.171, "standard_error": 0.075, "cells": 128, "mean_from_the_stack_with_no_layer": 0.094}, "r2SCAN": {"vacuum_step_hafnia_less_silica_eV": -1.878, "slab_gap_eV": 3.856, "highest_filled_state_shares": {"O": 0.95, "Si": 0.0, "Hf": 0.02, "Tm": 0.02, "In": 0.01}, "lowest_empty_state_shares": {"O": 0.56, "Si": 0.01, "Hf": 0.15, "Tm": 0.04, "In": 0.24}, "threshold_shift_V": 1.13, "largest_force_left_eV_per_angstrom": 0.454, "dopants": {"In": {"effective_coordination_number": 4.26, "oxygen_bond_angstrom": 2.088, "share_of_its_oxygens_on_Si": 0.22, "share_of_its_oxygens_on_Hf": 0.67}, "Tm": {"effective_coordination_number": 5.25, "oxygen_bond_angstrom": 2.217, "share_of_its_oxygens_on_Si": 0.23, "share_of_its_oxygens_on_Hf": 0.77}}, "Si_O_Si_bridges": 44, "oxygens_on_one_Si": 8, "O_O_bonds": 0}, "structure_from_the_learned_potentials": {"cell_angstrom": [10.5, 10.5, 29.0], "elements": "O Si Si O Si Si O O O O O O O O Si Si O Si O O Si O Si O O O O O O O O O Si Si Si Si O Si O O O O O O O O O Si Si Si O O Si O Si Si Si O O Si O Si O O O O O O O O Si O O O O Hf O Hf Hf O O Hf O O Hf O O O O O O O O O Hf O O O O Hf Hf O Hf Hf Hf O O Hf O Hf O O Hf Hf Hf O Hf O Hf Hf O Hf O O O O O O O O O O O O Hf O O Hf O O Hf Hf O O O Tm O O Tm Tm O Tm Tm In O O O O O Tm In O O O", "tags": "00111101010010011110101010000111100000111001111110000100010111100000100121211221211121122222111212121221122221222221121211111112212111122221121211111111111111111111", "positions_angstrom": [[3.792, 8.636, 7.629], [7.759, 6.128, 5.896], [9.556, 2.953, 9.343], [1.129, 9.352, 16.021], [0.018, 8.757, 8.994], [2.27, 9.585, 11.12], [2.529, 9.743, 5.7], [4.244, 5.015, 9.798], [0.84, 8.974, 7.503], [9.739, 7.289, 9.068], [9.82, 1.981, 8.031], [0.315, 0.647, 6.012], [1.092, 8.87, 10.228], [5.934, 2.507, 5.606], [5.158, 8.145, 8.37], [8.339, 0.181, 10.318], [4.777, 0.478, 14.726], [3.176, 1.165, 9.041], [1.056, 2.428, 12.074], [5.305, 6.587, 7.988], [1.192, 1.277, 13.197], [7.894, 6.068, 7.507], [4.02, 4.931, 11.386], [7.062, 10.428, 5.56], [6.186, 2.81, 9.915], [6.581, 5.103, 5.448], [7.075, 1.338, 7.758], [5.059, 8.904, 5.322], [7.426, 7.683, 5.487], [5.112, 8.207, 9.966], [3.283, 8.542, 11.814], [6.758, 0.276, 9.938], [7.742, 6.026, 13.537], [0.003, 4.905, 6.035], [1.467, 10.311, 6.785], [2.9, 5.617, 5.829], [6.392, 8.9, 7.628], [5.436, 4.038, 5.913], [4.807, 3.758, 12.194], [4.531, 6.371, 11.941], [8.821, 1.848, 10.412], [0.161, 3.307, 5.882], [8.515, 2.015, 5.709], [8.94, 5.293, 14.351], [1.748, 10.475, 12.367], [0.475, 3.497, 9.872], [2.805, 2.45, 9.96], [7.502, 8.939, 12.836], [6.107, 1.511, 9.028], [7.073, 1.446, 6.139], [10.377, 5.223, 7.634], [4.625, 1.343, 8.337], [3.629, 8.592, 5.993], [8.746, 4.43, 9.329], [6.535, 8.962, 5.989], [9.963, 1.967, 6.412], [4.356, 5.309, 8.253], [2.422, 4.562, 11.494], [9.2, 5.596, 5.314], [1.706, 3.243, 10.856], [3.176, 10.436, 10.087], [4.76, 7.936, 11.531], [9.362, 9.898, 9.298], [1.372, 5.433, 5.361], [4.016, 4.548, 5.242], [2.956, 5.472, 7.454], [5.168, 4.098, 7.528], [2.117, 0.875, 7.858], [7.527, 9.718, 14.255], [3.246, 7.139, 5.421], [9.157, 5.873, 8.487], [8.307, 9.889, 11.738], [4.271, 7.476, 23.758], [4.115, 1.13, 19.56], [0.774, 10.29, 23.713], [7.639, 2.626, 17.781], [3.37, 1.52, 16.933], [0.773, 3.67, 22.223], [4.274, 8.922, 22.236], [7.78, 6.597, 19.737], [6.025, 5.085, 21.742], [4.293, 7.854, 18.286], [7.467, 5.147, 12.221], [6.444, 1.707, 19.062], [4.272, 3.669, 22.225], [1.157, 4.738, 15.853], [2.46, 3.647, 18.125], [6.025, 10.335, 21.752], [0.772, 5.036, 23.698], [7.77, 10.29, 23.713], [7.775, 5.037, 23.698], [2.523, 5.084, 21.742], [8.352, 1.276, 16.314], [0.656, 1.994, 16.699], [4.565, 2.577, 18.184], [7.77, 2.232, 23.754], [2.662, 6.59, 17.933], [7.77, 7.477, 23.757], [9.138, 1.666, 18.893], [6.022, 6.332, 23.328], [0.399, 2.702, 18.536], [4.271, 2.23, 23.756], [0.773, 8.924, 22.238], [2.22, 3.146, 16.022], [6.719, 0.858, 15.048], [2.523, 2.555, 21.941], [9.523, 7.809, 21.947], [7.773, 8.923, 22.237], [9.521, 10.336, 21.757], [5.892, 10.432, 19.687], [6.022, 7.809, 21.945], [2.522, 10.336, 21.754], [9.522, 6.33, 23.328], [9.521, 1.088, 23.337], [2.522, 6.332, 23.328], [0.672, 3.946, 20.092], [2.531, 5.294, 19.513], [0.773, 2.232, 23.753], [9.418, 5.417, 19.588], [6.022, 1.084, 23.335], [5.953, 6.656, 17.799], [9.66, 10.389, 19.643], [4.358, 3.883, 19.964], [0.979, 1.114, 19.575], [6.069, 4.109, 17.921], [0.728, 6.377, 19.595], [9.34, 4.056, 17.862], [9.522, 2.557, 21.943], [4.277, 10.288, 23.71], [5.921, 9.309, 18.066], [4.274, 5.036, 23.699], [4.008, 4.03, 15.434], [4.183, 7.98, 16.191], [4.304, 6.414, 19.812], [2.56, 10.402, 19.697], [9.523, 5.084, 21.741], [6.021, 2.556, 21.942], [7.771, 3.671, 22.224], [2.523, 7.81, 21.946], [4.27, 9.116, 20.135], [6.059, 5.294, 19.575], [2.522, 1.087, 23.336], [7.79, 9.467, 20.024], [0.773, 7.476, 23.757], [6.001, 2.065, 16.597], [5.006, 6.006, 15.886], [10.353, 0.953, 13.968], [2.766, 9.319, 18.055], [6.981, 3.258, 11.754], [4.475, 2.551, 13.967], [0.795, 9.125, 20.036], [3.229, 9.971, 15.949], [7.735, 8.038, 18.178], [10.154, 0.267, 15.902], [9.522, 9.408, 17.923], [8.24, 7.52, 13.03], [2.354, 1.895, 14.242], [7.788, 4.028, 20.057], [6.474, 6.167, 14.552], [0.868, 7.966, 17.95], [9.782, 5.346, 16.11], [6.61, 2.184, 13.6], [5.95, 8.632, 12.369], [9.469, 6.729, 17.618]]}, "structure_after_r2SCAN": {"cell_angstrom": [10.5, 10.5, 29.0], "elements": "O Si Si O Si Si O O O O O O O O Si Si O Si O O Si O Si O O O O O O O O O Si Si Si Si O Si O O O O O O O O O Si Si Si O O Si O Si Si Si O O Si O Si O O O O O O O O Si O O O O Hf O Hf Hf O O Hf O O Hf O O O O O O O O O Hf O O O O Hf Hf O Hf Hf Hf O O Hf O Hf O O Hf Hf Hf O Hf O Hf Hf O Hf O O O O O O O O O O O O Hf O O Hf O O Hf Hf O O O Tm O O Tm Tm O Tm Tm In O O O O O Tm In O O O", "tags": "00111101010010011110101010000111100000111001111110000100010111100000100121211221211121122222111212121221122221222221121211111112212111122221121211111111111111111111", "positions_angstrom": [[3.792, 8.636, 7.629], [7.759, 6.128, 5.896], [9.573, 3.004, 9.3], [0.8, 9.445, 15.353], [0.046, 8.754, 8.985], [2.26, 9.638, 11.101], [2.529, 9.743, 5.7], [4.25, 5.14, 9.819], [0.84, 8.974, 7.503], [9.747, 7.296, 9.06], [9.82, 1.981, 8.031], [0.315, 0.647, 6.012], [1.178, 8.831, 10.174], [5.934, 2.507, 5.606], [5.158, 8.145, 8.37], [8.389, 0.244, 10.282], [4.67, 0.393, 14.216], [3.167, 1.269, 8.997], [1.094, 2.215, 11.525], [5.305, 6.587, 7.988], [1.05, 1.323, 12.837], [7.894, 6.068, 7.507], [4.002, 5.005, 11.394], [7.062, 10.428, 5.56], [6.169, 2.83, 9.864], [6.581, 5.103, 5.448], [7.075, 1.338, 7.758], [5.059, 8.904, 5.322], [7.426, 7.683, 5.487], [5.089, 8.228, 9.963], [3.395, 8.763, 11.848], [6.801, 0.299, 9.929], [7.55, 6.107, 13.044], [0.003, 4.905, 6.035], [1.467, 10.311, 6.785], [2.9, 5.617, 5.829], [6.392, 8.9, 7.628], [5.436, 4.038, 5.913], [4.833, 3.869, 12.179], [4.345, 6.481, 12.026], [8.863, 1.9, 10.37], [0.161, 3.307, 5.882], [8.515, 2.015, 5.709], [8.529, 4.907, 13.629], [1.58, 10.359, 12.376], [0.468, 3.703, 9.718], [2.856, 2.707, 9.633], [7.641, 8.923, 12.728], [6.105, 1.505, 9.021], [7.073, 1.446, 6.139], [10.377, 5.223, 7.634], [4.625, 1.343, 8.337], [3.629, 8.592, 5.993], [8.695, 4.44, 9.325], [6.535, 8.962, 5.989], [9.963, 1.967, 6.412], [4.356, 5.309, 8.253], [2.41, 4.554, 11.465], [9.2, 5.596, 5.314], [1.743, 3.341, 10.606], [3.064, 10.689, 10.186], [4.788, 7.994, 11.536], [9.428, 9.93, 9.298], [1.372, 5.433, 5.361], [4.016, 4.548, 5.242], [2.956, 5.472, 7.454], [5.168, 4.098, 7.528], [2.117, 0.875, 7.858], [7.703, 9.624, 14.212], [3.246, 7.139, 5.421], [9.157, 5.873, 8.487], [8.392, 9.946, 11.697], [3.983, 7.7, 23.029], [3.801, 1.351, 18.806], [0.486, 10.514, 22.984], [7.362, 2.902, 17.156], [3.165, 1.721, 16.183], [0.485, 3.894, 21.494], [3.986, 9.146, 21.507], [7.509, 6.824, 18.987], [5.737, 5.309, 21.013], [3.977, 8.077, 17.598], [6.987, 5.533, 11.67], [6.099, 1.941, 18.322], [3.984, 3.893, 21.496], [0.81, 4.942, 15.055], [2.095, 3.839, 17.456], [5.737, 10.559, 21.023], [0.484, 5.26, 22.969], [7.482, 10.514, 22.984], [7.487, 5.261, 22.969], [2.235, 5.308, 21.013], [8.106, 1.493, 15.836], [0.393, 2.132, 16.106], [4.272, 2.822, 17.436], [7.482, 2.456, 23.025], [2.376, 6.782, 17.23], [7.482, 7.701, 23.028], [8.813, 1.91, 18.331], [5.734, 6.556, 22.599], [0.085, 2.886, 17.9], [3.983, 2.454, 23.027], [0.485, 9.148, 21.51], [1.859, 3.38, 15.386], [6.571, 0.782, 14.637], [2.235, 2.779, 21.212], [9.235, 8.033, 21.218], [7.485, 9.147, 21.508], [9.233, 10.56, 21.028], [5.591, 10.659, 18.945], [5.734, 8.033, 21.216], [2.234, 10.56, 21.025], [9.234, 6.554, 22.599], [9.233, 1.312, 22.608], [2.234, 6.556, 22.599], [0.388, 4.179, 19.402], [2.227, 5.498, 18.803], [0.485, 2.456, 23.024], [9.132, 5.641, 18.865], [5.734, 1.308, 22.606], [5.642, 6.903, 17.154], [9.359, 10.596, 18.94], [4.055, 4.12, 19.231], [0.672, 1.311, 18.923], [5.794, 4.361, 17.211], [0.409, 6.59, 18.849], [9.078, 4.264, 17.171], [9.234, 2.781, 21.214], [3.989, 10.512, 22.981], [5.63, 9.576, 17.296], [3.986, 5.26, 22.97], [3.713, 4.242, 15.095], [3.881, 8.158, 15.514], [3.993, 6.649, 19.133], [2.266, 10.624, 18.972], [9.235, 5.308, 21.012], [5.733, 2.78, 21.213], [7.483, 3.895, 21.495], [2.235, 8.034, 21.217], [3.989, 9.344, 19.406], [5.755, 5.544, 18.864], [2.234, 1.311, 22.607], [7.485, 9.679, 19.284], [0.485, 7.7, 23.028], [5.731, 2.337, 15.815], [4.746, 6.195, 15.25], [10.124, 1.242, 13.488], [2.458, 9.53, 17.336], [7.026, 3.432, 11.596], [4.446, 2.569, 13.9], [0.502, 9.326, 19.309], [2.908, 10.114, 15.214], [7.438, 8.245, 17.386], [9.818, 0.36, 15.318], [9.233, 9.634, 17.203], [8.425, 7.502, 12.794], [2.211, 1.994, 13.804], [7.487, 4.237, 19.312], [6.471, 6.43, 14.224], [0.574, 8.168, 17.196], [9.414, 5.466, 15.341], [6.564, 2.07, 13.207], [6.072, 8.606, 12.32], [9.169, 6.924, 16.802]]}, "notes_on_the_results": {"known_limit": "Where our DFT code holds a lanthanide's 4f shell in the core, it uses pslibrary's PAW files with an added f projector. That projector was set by agreement with VASP, so a repeat in VASP isn't wholly independent. "}, "run_times": ["melt and quench of 2 cells with the learned potential PET-MAD, 64 runs (164 atoms): 2,062 to 6,628 s each on 4 vCPUs (AMD EPYC, Intel Xeon).", "r²SCAN relaxation in our DFT code, 128 runs (164 atoms): 166 to 1,168 s each on 16 vCPUs (AMD EPYC, Intel Xeon).", "HSE06 single point in our DFT code, 4 runs (164 atoms): 522 to 1,091 s each on 16 vCPUs (AMD EPYC, Intel Xeon)."]}